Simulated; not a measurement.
{"formula": "SrYAgSn", "space_group": "F-43m", "property": "optical response and colour of a metal", "method": {"name": "r²SCAN", "program": "dft", "known_error": "In our tests on 21 metals, its reflectance near 633 nm missed the measured one by 4 percentage points in the median, but by 19 to 28 in copper, TiN and AuAl₂, and in an earlier test by 38 in VN."}, "notes": ["The spectrum is that of independent particles, without local fields or spin–orbit coupling. The free electrons' damping isn't calculated, but taken as 0.1 eV. The transitions between bands are smeared by 0.1 eV, and their lifetimes, which would smooth peaks and dips, are left out.", "A reflectance is a flat surface's at normal incidence, and the colour is that of its mirror reflection in daylight. They and ε are means over polarisations. The film is free-standing and has that mean ε, and the sunlight is AM1.5G. The sphere is far smaller than the wavelength, and a value for a range is a mean over photon energy. The dip is the lowest clear local minimum from 390 to 750 nm, and its place is only rough.", "r²SCAN puts the filled d bands of Ag too high, so any transitions from them begin too low, in a true metal by some tenths of an eV.", "The lowest plasmon is taken as the first energy at which ε₁ rises through zero with an ε₂ under 2, or under 5 if that zero is sharp. The strongest peak of energy loss can lie far higher. Over 8 eV ε₁ often grazes zero, so the plasmon can be many eV wide, and another zero could have counted. Its energy hasn't been tested against measurement."], "structure": {"cell": {"a": 7.639}, "sites": [["Sr", "4a", 0, 0, 0], ["Y", "4b", 0.5, 0.5, 0.5], ["Ag", "4c", 0.25, 0.25, 0.25], ["Sn", "4d", 0.75, 0.75, 0.75]], "relaxed_in": "r²SCAN", "starting_structure": "a calculated one from the Alexandria database"}, "values": {"unscreened_plasma_energy_of_free_electrons_eV": 2.96, "lowest_plasmon_eV": 11.53, "interband_onset_eV": null, "reflectance_percent": {"450 nm": 53, "550 nm": 48, "633 nm": 48, "650 nm": 47}, "permittivity_at_633_nm": {"ε1": 4.0, "ε2": 17}, "dip_in_reflectance": {"wavelength_nm": 680, "reflectance_percent": 46}, "interband_ε2": {"0.5 eV": 26, "0.75 eV": 16, "1 eV": 15, "1.25 eV": 18, "1.5 eV": 23, "2 eV": 17, "3 eV": 12, "5 eV": 6.2}, "colour_CIELAB": {"L*": 76, "a*": 0, "b*": -4, "C*": 4}, "sunlight_absorbed_by_an_opaque_piece_percent": 48, "daylight_through_a_10_nm_film_percent": 26, "absorption_of_a_small_sphere_in_water_um2_per_um3": {"400 to 700 nm": 16, "700 to 1350 nm": 6.4}, "mean_interband_ε2_from_800_to_2500_nm": 19}, "ground_state": {"method": "r²SCAN", "program": "dft", "energy_above_hull_meV_per_atom": 117, "magnetic_order": "none"}, "notes_on_the_results": {"notes": ["The mean ε₁ first rises through zero at 0.88 eV, but with an ε₂ of 16 that is too damped to count as a plasmon. The lowest zero that is sharp, or has little loss, is the plasmon at 11.53 eV.", "Up to 8 eV, the mean ε₂ of the transitions between bands has local peaks of 24 at 1.4 eV and 7.6 at 5.3 eV. It is already over 1 at 0.3 eV, the lowest energy that is looked at, so no onset is given. A clear window, in which it stays under 1 just above the plasmon, is looked for only where the plasmon lies under 5 eV.", "Between 0.5 and 5 eV, a small sphere of it in water absorbs with its most prominent peak at 4.00 eV, where its cross-section for each volume is 85 μm² per μm³ and ε is −2.2 + 4.7i. The sphere's plasmon needs ε₁ near −3.5 and a small ε₂."]}, "run_times": {"this_property": ["r²SCAN single point with independent-particle optics (4 atoms, 8×8×8 k-mesh, 69 bands, k·p interpolation between the k-points): 14 s on 4 vCPUs (AMD EPYC)."]}}